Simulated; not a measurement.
{"formula": "Fe2RhPd3", "space_group": "Cmmm", "property": "plasma frequency and Fermi velocity", "method": {"name": "r²SCAN", "program": "The DFT code and BoltzTraP2 26.3.1", "known_error": "In our tests on 28 metals, its plasma frequencies missed the measured ones by 13% in the median and were mostly too high, most of all in the magnets Fe and FeSn, at 1.7 and 2.6 times the measured."}, "notes": ["BoltzTraP2 interpolated the bands from 7506 irreducible k-points. The sums over the Fermi surface are at 300 K, without spin–orbit coupling. The plasma frequency is Drude's, unscreened. All electrons are taken to have one mean free path λ, which isn't calculated. Correlations that make electrons heavier are left out.", "These are the figures of the magnetic order that is given, and can change much with that order.", "The remaining notes are on the crystal's structure and ground state.", "r²SCAN puts the magnetic metals Cr, Fe and Co too low in energy beside many of their compounds, so one that has been made can seem unstable, most of all where that element is among its competing phases.", "r²SCAN can give a metal moments that are too large, or that the real one lacks, and can choose the wrong order."], "caution": "The crystal's structure or ground state is in some doubt; see the notes after the results.", "values": {"plasma_frequency_eV": 5.19, "rms_fermi_velocity_1e5_m_per_s": 5.33, "resistivity_times_mean_free_path_1e-16_ohm_m2": 12.6, "lowest_plasma_frequency_eV": 4.97, "highest_plasma_frequency_eV": 5.5, "resistivity_times_mean_free_path_along_best_axis_1e-16_ohm_m2": 10.6, "resistivity_times_mean_free_path_along_worst_axis_1e-16_ohm_m2": 14.6, "spin_polarisation_of_current_percent": 64}, "structure": {"cell": {"a": 3.989, "b": 11.558, "c": 3.664}, "sites": [["Fe", "4i", 0, 0.3408, 0], ["Rh", "2c", 0.5, 0, 0.5], ["Pd", "2a", 0, 0, 0], ["Pd", "4j", 0, 0.1714, 0.5]], "relaxed_in": "r²SCAN", "starting_structure": "a calculated one from the Alexandria database"}, "ground_state": {"method": "r²SCAN", "program": "dft", "energy_above_hull_meV_per_atom": 65, "magnetic_order": "ferromagnetic"}, "notes_on_the_results": {"notes": ["The plasma frequency is 5.50 eV along a, 5.07 along c and 4.97 along b, with a root mean square of 5.19.", "The resistivity times λ is 10.6 × 10⁻¹⁶ Ω m² along a, 13.1 along c and 14.6 along b, with a harmonic mean of 12.6.", "The mean plasma frequency is 4.70 eV for the majority spin and 2.19 eV for the minority spin, which add in squares. In these sums the two spins have 0.16 and 0.35 states per eV and atom, with root-mean-square velocities of 8.52 and 2.73 × 10⁵ m/s. With one relaxation time, the current's spin polarisation is 64%, in favour of the majority spin.", "The remaining notes are on the crystal's structure and ground state.", "The ground state leaves out spin–orbit coupling, which is strong on Rh, and can change or remove the moments, and with them the order and any gap."]}, "run_times": {"this_property": ["r²SCAN single point with band energies, 26 runs (6 atoms, 1,080 k-points, spin-polarised): from 14 s to 38 s (both of those: bands at 577 k-points) on 16 vCPUs, summing to 12 min.", "BoltzTraP2, band interpolation and Boltzmann transport, 4 runs (6 atoms, 13 bands): from 21 s (156 irreducible k-points) to 62 s (2,717 irreducible k-points) on 4 vCPUs (AMD EPYC), summing to 2.1 min.", "BoltzTraP2, band interpolation and Boltzmann transport (6 atoms, 13 bands, 7,506 irreducible k-points): 3.0 min on 32 vCPUs (AMD EPYC).", "Together these used 4.8 vCPU-hours."]}}